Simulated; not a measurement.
{"material": "amorphous SiO₂/largely crystalline HfO₂ with an oxide layer of 75% Ti and 25% Ce", "family": "dipole layers between amorphous silica and largely crystalline hafnia", "design": {"dopant": "Ti", "codopant": "Ce", "share": 25}, "added_cations_1e14_per_cm2": {"Ce": 1.81, "Ti": 5.44}, "method": "Learned potentials made this structure. NEP89 quenched the two films, and PET-MAD relaxed them, and then, with every mass set to 25 u, melted the middle of the stack at 5000 K, held it at 3200 K for 4.5 ps, cooled it to 1400 K in 9 ps and then to 100 K, and relaxed it. r²SCAN at 500 eV (PAW, Γ point, dipole correction) then relaxed it for up to 12 steps, towards 0.12 eV/Å. Atoms tagged 0 stayed where the potentials put them, and those tagged 2 moved as one body. The undoped stacks' and crystalline oxides' values were calculated beforehand in the DFT code, with the same PAW files. A threshold shift is the vacuum step of a blank, which is the same stack with a layer of HfO₂, less this stack's.", "check_against_measurements": "This method missed its check: for six elements, differences between mean shifts were 0.32 V off, where 0.25 was allowed and predicting no change gives 0.44. That supports a large change's direction, and not its size. The other quantities are unchecked. No measured shift was compared for Ce. Measured with Ti alone, in other stacks: about +0.25 V for 1 nm of its oxide (Maeng et al., Applied Physics Letters 96, 082905, 2010).", "limits": "There is no silicon channel, gate metal or fixed charge, and the layer was put at the interface by hand. The potentials have no explicit long-range electrostatics. PET-MAD's energies favour large dipoles more than r²SCAN's do, so it probably exaggerates differences between layers. The slab's free faces can set its gap. The melt's height is fixed by an assumed volume for each oxide, which the added thickness mostly repeats.", "note": "This is one small glass. Its step scatters from glass to glass by 0.6 to 1.2 V, depending on the layer, so only the mean of many is a prediction. A state's shares are as the DFT code divides it among the atoms, and another division would give other shares.", "zero_of_the_shifts": "The blank only adds HfO₂ to HfO₂, which should shift nothing, yet its vacuum step lies 0.26 ± 0.05 V from that of the stack with no layer, for an unknown cause. So the zero of these shifts is unsure by about that much, and those from the blank were mostly more negative than the measured ones.", "threshold_shift_of_all_cells_V": {"mean": -0.278, "standard_error": 0.061, "cells": 122, "mean_from_the_stack_with_no_layer": -0.015}, "r2SCAN": {"vacuum_step_hafnia_less_silica_eV": -0.978, "slab_gap_eV": 1.469, "highest_filled_state_shares": {"O": 0.94, "Si": 0.0, "Hf": 0.04, "Ce": 0.01, "Ti": 0.0}, "lowest_empty_state_shares": {"O": 0.04, "Si": 0.0, "Hf": 0.0, "Ce": 0.96, "Ti": 0.0}, "threshold_shift_V": -0.877, "largest_force_left_eV_per_angstrom": 0.063, "dopants": {"Ce": {"effective_coordination_number": 4.03, "oxygen_bond_angstrom": 2.207, "share_of_its_oxygens_on_Si": 0.2, "share_of_its_oxygens_on_Hf": 0.7}, "Ti": {"effective_coordination_number": 4.01, "oxygen_bond_angstrom": 1.846, "share_of_its_oxygens_on_Si": 0.23, "share_of_its_oxygens_on_Hf": 0.73}}, "Si_O_Si_bridges": 42, "oxygens_on_one_Si": 13, "O_O_bonds": 0}, "structure_from_the_learned_potentials": {"cell_angstrom": [10.5, 10.5, 29.0], "elements": "O O O O O O O O O O Si O O Si O Si O Si Si Si O O Si O Si Si O O O O O O O O O Si Si Si Si O O O O Si Si Si Si O O O O O O Si O Si Si Si O Si Si O O O Si O O O O O O O Hf O O Hf O O O Hf Hf O Hf O Hf Hf Hf Hf O Hf O O Hf O O O Hf Hf Hf O O O O O O O O O O O O Hf Hf O Hf Hf O O O Hf O O Hf O O O O O Hf O O O O O O Hf O O Hf O O O O Hf O Ce Ti O Ti Ti O O O Ti O Ti O Ti O O O O O O O O Ce O", "tags": "000000101001100110010111001110000001011111110011010100101011101010111111111211222211112211212122112222211112221211221211111121212122122122112222111111111111111111111111", "positions_angstrom": [[5.554, 1.892, 6.198], [6.562, 4.452, 5.69], [10.26, 9.547, 7.635], [0.335, 1.472, 8.754], [4.855, 10.169, 7.562], [3.696, 0.195, 5.222], [8.98, 2.931, 11.898], [0.95, 10.071, 5.308], [2.386, 10.034, 12.107], [6.982, 8.707, 7.663], [5.445, 3.518, 6.492], [4.898, 2.033, 15.883], [5.148, 9.811, 15.513], [2.313, 3.588, 6.126], [0.058, 5.784, 7.901], [3.388, 7.368, 9.432], [8.316, 3.326, 14.473], [0.138, 5.9, 6.286], [1.889, 1.726, 8.358], [5.37, 7.524, 13.604], [4.656, 7.613, 8.468], [1.84, 7.404, 8.878], [2.872, 5.369, 16.667], [7.825, 3.604, 9.626], [2.177, 0.62, 5.682], [10.296, 10.442, 8.964], [6.576, 3.896, 11.852], [0.841, 1.553, 12.022], [7.14, 1.272, 10.938], [8.821, 9.131, 5.605], [3.919, 3.954, 6.034], [5.776, 3.847, 8.082], [0.394, 7.495, 5.937], [2.238, 0.575, 7.29], [6.264, 9.827, 5.422], [2.991, 8.544, 11.988], [7.304, 8.705, 6.05], [0.49, 7.263, 16.588], [0.515, 6.491, 9.286], [8.026, 6.191, 11.752], [8.712, 0.065, 9.31], [6.252, 5.711, 9.986], [3.611, 8.564, 10.492], [2.329, 5.707, 11.282], [7.601, 5.665, 6.132], [6.919, 4.729, 8.886], [7.506, 10.284, 10.338], [8.77, 0.281, 13.242], [7.612, 5.646, 7.754], [0.982, 5.409, 10.408], [9.173, 5.46, 5.686], [9.516, 7.766, 12.908], [2.057, 3.175, 7.673], [10.387, 9.056, 6.093], [0.678, 9.959, 10.232], [5.102, 0.3, 6.078], [6.52, 5.502, 11.568], [5.566, 8.991, 8.428], [3.518, 5.944, 10.188], [1.631, 0.551, 11.054], [7.632, 2.841, 11.078], [7.103, 7.134, 5.595], [5.498, 6.238, 12.573], [1.957, 2.213, 5.259], [8.908, 7.574, 11.395], [1.336, 4.87, 5.776], [6.095, 9.661, 9.809], [8.096, 8.992, 11.223], [2.728, 4.485, 12.197], [9.808, 7.312, 10.059], [0.179, 8.854, 16.501], [2.526, 1.35, 9.865], [3.89, 8.41, 16.546], [1.295, 1.885, 20.116], [1.394, 7.051, 20.132], [1.496, 7.168, 22.246], [6.607, 2.956, 18.893], [0.1, 3.46, 18.446], [8.496, 5.803, 23.722], [10.247, 4.503, 23.351], [4.999, 1.919, 22.249], [4.999, 5.8, 23.718], [9.903, 1.92, 13.376], [5.635, 0.694, 17.908], [6.872, 9.982, 16.66], [2.316, 3.634, 13.886], [6.745, 9.752, 23.348], [6.749, 4.507, 23.349], [8.708, 4.642, 19.927], [6.826, 4.703, 19.79], [6.745, 8.28, 21.956], [10.348, 6.272, 15.495], [1.496, 1.918, 22.25], [1.672, 4.542, 20.308], [1.495, 8.608, 23.771], [8.494, 0.55, 23.725], [4.876, 2.656, 17.798], [0.019, 5.426, 19.548], [10.244, 9.754, 23.349], [3.247, 3.029, 21.964], [10.247, 3.03, 21.963], [8.493, 8.609, 23.768], [5.0, 3.36, 23.775], [6.024, 4.126, 16.405], [3.491, 8.82, 18.393], [6.843, 6.009, 18.305], [5.456, 9.564, 19.974], [4.993, 0.55, 23.721], [10.247, 8.279, 21.959], [3.246, 8.281, 21.959], [5.984, 8.181, 17.333], [8.496, 7.168, 22.244], [3.558, 10.436, 19.618], [3.144, 3.672, 16.982], [4.996, 7.168, 22.244], [3.248, 4.503, 23.351], [0.334, 1.075, 15.058], [1.497, 5.799, 23.719], [1.884, 5.346, 18.054], [6.685, 0.814, 19.629], [4.126, 4.184, 19.303], [8.549, 1.627, 20.106], [2.181, 3.29, 18.812], [0.032, 0.594, 18.022], [8.497, 3.36, 23.775], [10.31, 6.91, 18.055], [10.244, 5.751, 21.763], [4.895, 1.601, 20.215], [8.497, 1.917, 22.25], [3.154, 1.509, 18.345], [1.496, 3.357, 23.778], [3.239, 0.502, 21.764], [8.468, 7.549, 20.121], [3.246, 5.752, 21.764], [10.242, 0.501, 21.765], [3.234, 5.998, 19.627], [4.996, 8.608, 23.772], [6.744, 0.502, 21.764], [6.608, 8.028, 19.274], [5.06, 6.834, 20.127], [1.493, 0.549, 23.723], [6.748, 5.752, 21.761], [6.749, 3.03, 21.961], [3.245, 9.755, 23.349], [1.57, 9.73, 19.879], [10.369, 8.907, 19.447], [4.514, 0.896, 14.58], [2.128, 7.129, 16.395], [10.182, 1.861, 19.258], [6.158, 5.957, 16.483], [2.616, 10.006, 15.979], [7.546, 1.365, 16.185], [3.122, 1.84, 13.897], [0.928, 0.033, 16.332], [6.652, 8.454, 13.381], [8.334, 9.123, 13.696], [4.176, 6.168, 17.334], [6.768, 2.562, 15.185], [6.028, 1.521, 13.81], [7.524, 6.046, 15.301], [4.076, 8.428, 13.174], [2.777, 5.112, 15.065], [0.363, 3.759, 13.885], [7.745, 9.732, 18.609], [8.226, 9.153, 15.455], [5.048, 7.035, 15.12], [9.137, 5.321, 14.108], [2.089, 7.164, 12.045]]}, "structure_after_r2SCAN": {"cell_angstrom": [10.5, 10.5, 29.0], "elements": "O O O O O O O O O O Si O O Si O Si O Si Si Si O O Si O Si Si O O O O O O O O O Si Si Si Si O O O O Si Si Si Si O O O O O O Si O Si Si Si O Si Si O O O Si O O O O O O O Hf O O Hf O O O Hf Hf O Hf O Hf Hf Hf Hf O Hf O O Hf O O O Hf Hf Hf O O O O O O O O O O O O Hf Hf O Hf Hf O O O Hf O O Hf O O O O O Hf O O O O O O Hf O O Hf O O O O Hf O Ce Ti O Ti Ti O O O Ti O Ti O Ti O O O O O O O O Ce O", "tags": "000000101001100110010111001110000001011111110011010100101011101010111111111211222211112211212122112222211112221211221211111121212122122122112222111111111111111111111111", "positions_angstrom": [[5.554, 1.892, 6.198], [6.562, 4.452, 5.69], [10.26, 9.547, 7.635], [0.335, 1.472, 8.754], [4.855, 10.169, 7.562], [3.696, 0.195, 5.222], [9.132, 2.862, 11.806], [0.95, 10.071, 5.308], [2.439, 9.99, 12.104], [6.982, 8.707, 7.663], [5.445, 3.518, 6.492], [5.252, 2.083, 15.887], [5.481, 9.879, 15.557], [2.313, 3.588, 6.126], [0.058, 5.784, 7.901], [3.412, 7.353, 9.443], [8.514, 3.448, 14.336], [0.138, 5.9, 6.286], [1.889, 1.726, 8.358], [5.55, 7.553, 13.602], [4.656, 7.613, 8.468], [1.874, 7.398, 8.876], [3.275, 5.392, 16.691], [7.851, 3.608, 9.605], [2.177, 0.62, 5.682], [10.296, 10.442, 8.964], [6.738, 3.903, 11.892], [1.005, 1.57, 12.041], [7.18, 1.284, 10.93], [8.821, 9.131, 5.605], [3.919, 3.954, 6.034], [5.776, 3.847, 8.082], [0.394, 7.495, 5.937], [2.238, 0.575, 7.29], [6.264, 9.827, 5.422], [3.092, 8.52, 12.028], [7.304, 8.705, 6.05], [0.858, 7.276, 16.61], [0.55, 6.49, 9.276], [8.146, 6.209, 11.716], [8.712, 0.072, 9.284], [6.287, 5.696, 10.018], [3.673, 8.523, 10.52], [2.384, 5.694, 11.294], [7.601, 5.665, 6.132], [6.919, 4.729, 8.886], [7.521, 10.295, 10.324], [8.923, 0.328, 13.183], [7.612, 5.646, 7.754], [1.006, 5.444, 10.446], [9.173, 5.46, 5.686], [9.671, 7.801, 12.819], [2.057, 3.175, 7.673], [10.387, 9.056, 6.093], [0.677, 9.977, 10.247], [5.102, 0.3, 6.078], [6.653, 5.497, 11.582], [5.566, 8.991, 8.428], [3.544, 5.92, 10.176], [1.701, 0.523, 11.047], [7.735, 2.835, 11.059], [7.103, 7.134, 5.595], [5.657, 6.248, 12.602], [1.957, 2.213, 5.259], [8.981, 7.607, 11.345], [1.336, 4.87, 5.776], [6.109, 9.666, 9.805], [8.141, 9.002, 11.192], [2.797, 4.464, 12.198], [9.852, 7.351, 9.997], [0.537, 8.871, 16.694], [2.559, 1.316, 9.837], [4.239, 8.466, 16.526], [1.858, 1.897, 20.135], [1.889, 7.098, 20.115], [2.02, 7.226, 22.247], [7.142, 3.008, 18.891], [0.601, 3.462, 18.509], [9.02, 5.86, 23.723], [10.77, 4.561, 23.352], [5.522, 1.977, 22.25], [5.522, 5.858, 23.719], [10.058, 1.958, 13.349], [6.162, 0.79, 17.883], [7.258, 10.022, 16.634], [2.515, 3.653, 13.927], [7.268, 9.81, 23.349], [7.273, 4.564, 23.35], [9.186, 4.704, 19.969], [7.311, 4.741, 19.805], [7.268, 8.337, 21.957], [10.677, 6.413, 15.438], [2.019, 1.975, 22.251], [2.201, 4.57, 20.342], [2.019, 8.666, 23.772], [9.018, 0.608, 23.726], [5.39, 2.731, 17.814], [0.523, 5.415, 19.59], [10.768, 9.812, 23.35], [3.771, 3.087, 21.965], [10.77, 3.087, 21.964], [9.017, 8.667, 23.769], [5.523, 3.417, 23.776], [6.412, 4.187, 16.405], [3.946, 8.939, 18.362], [7.294, 6.036, 18.296], [5.953, 9.618, 19.949], [5.516, 0.608, 23.722], [10.77, 8.337, 21.96], [3.77, 8.338, 21.96], [6.411, 8.196, 17.303], [9.019, 7.225, 22.244], [4.049, 10.506, 19.641], [3.627, 3.726, 17.01], [5.519, 7.226, 22.245], [3.771, 4.561, 23.352], [0.534, 1.036, 15.023], [2.021, 5.856, 23.72], [2.339, 5.355, 18.098], [7.203, 0.861, 19.616], [4.66, 4.232, 19.315], [9.068, 1.649, 20.113], [2.698, 3.32, 18.844], [0.533, 0.636, 18.036], [9.021, 3.418, 23.776], [10.737, 6.832, 18.07], [10.767, 5.808, 21.764], [5.419, 1.654, 20.208], [9.02, 1.975, 22.252], [3.688, 1.561, 18.359], [2.019, 3.415, 23.779], [3.762, 0.559, 21.765], [8.984, 7.646, 20.104], [3.77, 5.81, 21.765], [10.766, 0.559, 21.766], [3.737, 6.033, 19.638], [5.52, 8.666, 23.773], [7.267, 0.56, 21.765], [7.09, 8.081, 19.236], [5.557, 6.899, 20.12], [2.017, 0.607, 23.724], [7.272, 5.81, 21.762], [7.273, 3.088, 21.962], [3.768, 9.813, 23.35], [2.055, 9.765, 19.928], [10.885, 8.887, 19.411], [4.753, 0.939, 14.627], [2.492, 7.154, 16.424], [10.719, 1.867, 19.318], [6.521, 6.023, 16.524], [2.92, 10.035, 15.904], [7.902, 1.393, 15.986], [3.325, 1.877, 13.997], [1.238, 0.057, 16.292], [6.828, 8.492, 13.393], [8.53, 9.162, 13.643], [4.575, 6.224, 17.356], [7.025, 2.585, 15.079], [6.209, 1.547, 13.746], [7.849, 6.142, 15.278], [4.224, 8.427, 13.182], [3.053, 5.107, 15.103], [0.557, 3.77, 13.954], [8.201, 9.778, 18.54], [8.598, 9.186, 15.398], [5.317, 7.071, 15.133], [9.416, 5.413, 14.089], [2.204, 7.131, 12.108]]}, "run_times": ["melt and quench of 2 cells with the learned potential PET-MAD, 64 runs (168 atoms): 2,931 to 5,860 s each on 4 vCPUs (AMD EPYC).", "r²SCAN relaxation, 128 runs (168 atoms): 215 to 11,271 s each on 16 vCPUs (AMD EPYC, Intel Xeon).", "HSE06 single point, 4 runs (168 atoms): 455 to 694 s each on 16 vCPUs (AMD EPYC)."]}